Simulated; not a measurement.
{"film": "amorphous In–Ga–Zn oxide (In:Ga:Zn = 1:1:4)", "defect": "one added H", "method": "Plane-wave PAW DFT in VASP 6.6.1, with the potentials In_d, Ga_d_GW, Zn, O and H, at 450 eV, in a periodic amorphous cell of about 72 metal atoms, made self-consistent at the one k-point (¼, ¼, ¼). Each run begins with a rough one in PBEsol, which in a charged cell gives a BRMIX warning, as it starts from neutral atoms. Every run is a single point at a structure that r²SCAN relaxed in our DFT code, in a cell that a learned potential had quenched. A defect's structure is a minimum from a search about one site. It needn't be the lowest there, nor its charge the stable one. The cell has one defect for about 100 O, and a uniform background cancels any charge. Its O are matched to the perfect film's by the least movement, which also names any vacant site, and a distance from the defect is from the nearest of that site and its H. r²SCAN and LAK are meta-GGAs, and HSE06 is a screened hybrid. A shift is a core electron's binding energy, as XPS sees it, less its element's mean in the perfect cell. An initial-state shift has no hole, and is that of the depth of r²SCAN's 1s level, for the metals too. A shift with the hole comes from the cost in total energy of taking an electron from one atom's O 1s, In 3d, Ga 2p or Zn 2p shell and out of the cell, while the valence electrons relax, without spin, and the atoms and the other core electrons are held. That cost less the 1s level's depth is set against its mean over eight O, or two atoms of that metal, drawn at random from the perfect cell, and the difference is added to the initial-state shift. A defect's cell is aligned with the perfect one on the levels of the half of the atoms that lie furthest from the defect. The atoms described are any hydroxyl's O, the nearest metal to any H on metal and, where electrons are trapped, the nearby metal or pair of metals whose spheres gain most s electrons in r²SCAN. Beside an H, those must also match the metals that hold the electrons in our DFT code. If that leaves no O or no metal, the most changed one is added, which is that within 4 Å whose 1s level the defect moves most, up or down. In, Ga and Zn count as bonded to O within 2.65, 2.35 and 2.5 Å, and to H within 2.45, 2.2 and 2.25, and H to O within 1.3.", "film's_making": "The film is modelled by 6 cubic, periodic and stoichiometric cells of 156 atoms, with no surface and no hydrogen of their own. A learned potential cooled each from a melt, at 10 K/ps from 1,900 to 700 K, at no pressure. 2 more of this film's cells were dropped for beginning to crystallise. r²SCAN relaxed the cells to zero pressure, though a cube keeps a shear stress of about 1 GPa, and aged them: it put a vacancy (neutral, and +2) or a proton at each O, or a hydride beside each metal atom, relaxed, undid that and relaxed again, and kept any form that was over 0.04 eV lower with no O–O or metal–metal bond. A wider search can still find lower ones. A sputtered or ALD film isn't made so, and its structure may differ.", "known_errors": "An initial-state shift can have the wrong sign beside a defect: in our first 450 or so defects, r²SCAN's hole added 0.4 to 1.0 eV at a hydroxyl, and took 0.3 to 1.0 eV from a metal with trapped electrons, 0.2 ± 0.1 from a hydride's metal and 0.1 ± 0.2 from an O beside a vacancy. Beside a charged defect that was alone, with no free carriers, the shifts would be roughly 0.2 eV higher for each positive charge and lower for each negative one, which can be 100% of them, and that isn't added. The few drawn atoms leave the zero of the shifts with a hole unsure by about 0.04 eV, or 8% of a shift of 0.5 eV. In five defects' cells, a cutoff of 600 eV or four k-points moved r²SCAN's shifts by at most 0.01 eV, or 2% of their mean size. Between gases, such shifts were within about 5% of those of PySCF with all electrons, though each metal had only two or three gases. No larger cell was tried, and no second code has repeated a film.", "lab_check": "Against hydroxyls' measured O 1s shifts in eight crystalline hydroxides and oxyhydroxides, r²SCAN's were 14% (0.16 eV) off on average, mostly too small, which passes our bar of 25%. LAK's and HSE06's were 12% off. In amorphous InGaZnO₄, ZnGa₂O₄ and ZnAl₂O₄, seven separations of O 1s from a metal's line, less the same in that metal's own oxide, were 92% (0.23 eV) off in r²SCAN, which misses that bar, though the sources themselves scatter by 0.1 to 0.3 eV. The shifts of metal–metal bonds in GaSe and InSe had the right sign and were 33% too small, but are too few for a test. No shift at a vacancy or a hydride was checked.", "series": "XPS shifts: added H atoms in amorphous In–Ga–Zn oxide (In:Ga:Zn = 1:1:4)", "cell": {"name": "cell 1, site 131", "atoms_with_no_defect": "In12 Ga12 Zn48 O84", "side_Å": 12.49, "film's_density_g/cm³": 5.7}, "charge": "+1", "hydrogen_is": "a hydroxyl", "atoms_within_4_Å_of_the_defect_or_described_below,_by_their_numbers_in_this_cell,_xyz_in_Å": "H 156: 0.00 0.00 0.00; O 97: 0.76 0.38 0.48; O 136: -0.28 0.41 -2.01; O 116: -0.16 -2.27 0.24; Zn 49: 1.56 1.00 -1.36; Zn 70: 0.07 1.66 1.86; Zn 59: -2.02 -1.54 0.18; O 110: -2.53 0.32 -0.13; In 10: 1.71 -1.47 1.23; Ga 13: -1.86 1.18 -1.64; O 131: -0.33 0.40 3.34; O 150: -1.54 2.70 1.43; O 124: 2.39 -2.41 -0.60; Zn 44: -0.29 -0.86 -3.42; Zn 33: -1.23 -1.33 3.07; O 106: 2.80 0.19 2.43; O 139: 3.10 2.08 -0.24; Zn 50: -3.19 1.86 0.72; O 113: 0.38 -2.48 2.84; In 1: 0.74 -3.44 -1.44; O 146: 1.44 2.75 -2.22; O 90: -2.82 -1.62 2.00; O 104: -2.06 2.97 -1.23; O 100: 3.25 0.06 -2.16; Zn 64: 2.97 2.05 1.66", "atoms": [{"line": "O 1s of atom 97", "is": "a hydroxyl's O", "neighbours_(and_how_many_O_each_metal_has)": "Zn at 2.01 Å (4 O), Zn at 2.09 Å (5 O), In at 2.21 Å (6 O); H at 0.974 Å", "from_the_defect_Å": 0.97, "in_the_perfect_film": "Zn at 1.94 Å (4 O), Zn at 1.97 Å (4 O), Zn at 2.13 Å (4 O), In at 2.13 Å (6 O)", "moved_from_there_Å": 0.46, "initial-state_shift_in_r²SCAN_eV": 1.26, "of_which_the_change_from_the_perfect_film_eV": 1.18, "shift_with_the_hole_eV": {"r²SCAN": 1.86, "LAK": 2.0, "HSE06": 1.91}}, {"line": "Zn 2p of atom 70", "is": "the most changed metal within 4 Å", "neighbours": "O at 1.96, 1.98, 1.99 and 2.01 Å; nearest metal Zn at 2.89 Å", "from_the_defect_Å": 2.5, "in_the_perfect_film": "O at 1.95, 1.97, 1.99 and 2.06 Å; nearest metal Zn at 2.71 Å", "moved_from_there_Å": 0.16, "initial-state_shift_in_r²SCAN_eV": 0.35, "of_which_the_change_from_the_perfect_film_eV": 0.15, "shift_with_the_hole_eV": {"r²SCAN": 0.37, "LAK": 0.37, "HSE06": 0.4}}], "other_atoms_within_4_Å": {"columns": "the atom (and its neighbours), its distance from the defect in Å, its initial-state shift in r²SCAN, and the change in that from the perfect film, in eV", "rows": ["O 136 (GaZn2) 2.07 -0.08 0.05", "O 116 (In3Zn) 2.29 -0.15 -0.03", "Zn 49 (5 O, was 4 O) 2.30 -0.04 -0.02", "Zn 59 (4 O) 2.55 0.04 0.02", "O 110 (GaZn2) 2.56 0.23 -0.01", "In 10 (6 O) 2.57 0.37 0.10", "Ga 13 (4 O) 2.75 0.12 0.06", "O 131 (Zn4) 3.38 0.30 0.00", "O 150 (GaZn3) 3.42 0.69 -0.03", "O 124 (In2Ga) 3.45 -0.30 0.04", "Zn 44 (4 O) 3.54 -0.33 0.03", "Zn 33 (4 O) 3.57 -0.04 0.04", "O 106 (InZn3) 3.71 0.24 0.28", "O 139 (GaZn3) 3.74 -0.22 -0.10", "Zn 50 (3 O) 3.77 1.11 0.00", "O 113 (In3Zn) 3.79 0.13 0.07", "In 1 (5 O) 3.80 -0.36 0.01", "O 146 (Ga2Zn) 3.82 -0.23 -0.33", "O 90 (InZn3) 3.82 -0.17 0.05", "O 104 (Ga2Zn) 3.82 0.38 0.10", "O 100 (GaZn3) 3.91 0.63 -0.17", "Zn 64 (4 O) 3.97 -0.04 0.05"]}, "initial-state_shifts_in_r²SCAN_of_the_cell's_83_O_other_than_a_hydroxyl's": {"mean_change_from_the_perfect_film_of_the_13_within_4_Å_eV": -0.01, "greatest_eV": {"here": 0.71, "at_the_same_sites_in_the_perfect_film": 0.8}, "number_over_+0.8_eV": {"here": 0, "at_the_same_sites_in_the_perfect_film": 1}}, "rough_addition_to_the_shifts_beside_the_defect_if_it_were_alone,_with_no_background_or_free_carriers,_as_a_point_charge_in_the_film's_calculated_static_permittivity_eV": 0.22, "mean_seconds_for_one_hole_on_16_vCPUs,_with_the_last_two_starting_from_r²SCAN's_orbitals": {"the start in PBEsol": 236, "r²SCAN": 414, "LAK": 418, "HSE06": 2438}, "run_times": ["r²SCAN ground state, with core levels and field gradients, in VASP, 2 runs (156 to 157 atoms): 529 to 739 s each on 16 vCPUs (AMD EPYC).", "single points with a core hole in r²SCAN, then LAK, then HSE06, in VASP, 2 runs (157 atoms): 3,111 to 3,904 s each on 16 vCPUs (AMD EPYC, Intel Xeon).", "LAK ground state, with core levels and field gradients, in VASP (157 atoms): 803 s on 16 vCPUs (AMD EPYC).", "HSE06 ground state, with core levels and field gradients, in VASP (157 atoms): 3,337 s on 16 vCPUs (AMD EPYC)."]}